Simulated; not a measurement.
{"material": "GaN with Sc on 16.7% of the cation sites, as a (0001) film at -1% biaxial strain", "series": ["GaN with n Sc on cation sites, in a cell of 48 formula units, as a film at -1% strain: the number n changes", "GaN with 8 Sc on cation sites, in a cell of 48 formula units, as a film: the strain changes", "GaN with 8 X on cation sites, in a cell of 48 formula units, as a film at -1% strain: the element X changes"], "method": "Plane-wave PAW DFT in our DFT code, with static nuclei, in a neutral periodic cell of 48 formula units, Ga40Sc8N48. Structures were searched with the learned potential PET-MAD, which also proposed the steps, and relaxed on r²SCAN+rVV10's forces at the k-point (¼, ¼, ¼). Values in r²SCAN, PBEsol and LDA are each relaxed again in that functional, on its own lattice, and HSE06's are single points on the r²SCAN+rVV10 structures. Energies, gaps and charges are taken on four k-points that include Γ, after a search for lower electronic states, which also tries spin in the main method, and in the others if the gap is narrow. A gap is between the last filled and the first empty level there, a defect's included. The smooth cutoff is centred at 570 eV, or 510 eV in HSE06. The film is a bulk cell with no surfaces, whose plane is held at this strain from the same composition's stress-free wurtzite phase (positive is tensile). Its height is free. The cations are in one fixed quasi-random arrangement. Coordinations are Hoppe's effective ones, with their weighted bond lengths. The dopants' and vacancies' sites aren't searched again in the reversed state, so it can differ in energy. Uniform reversal is a climbing elastic band on which the columns of atoms along c are held in step. The atoms are otherwise free. A barrier is its top over the starting state. That top wasn't tested for a second unstable direction, so a lower way may lie beside it. The polarisation is half the charge that a reversal moves along c, by Berry phases. Those phases, and the images' and the reversed state's energies, are at (¼, ¼, ¼). The steepest slope is the field along c at which the band's own path would run downhill throughout. Nothing is relaxed in a field, so it only estimates the intrinsic coercive field. Real films switch by nuclei and moving walls, at lower fields. The free path holds no atoms, and its barrier depends on the cell's size. It was searched with PET-MAD, on which its way between the saddles rests. The other methods have only the saddle that is highest in the main one.", "known_errors": ["The checks against measurements give mean differences, for r²SCAN+rVV10 unless another method is named. Our marks were set beforehand. A value's is in brackets, and changes between compositions or stresses have to be within 50% of their size, with 80% going the right way.", "The polarisation, against the remanent one of AlScN, AlBN, AlYN, AlGdN, GaScN and ZnMgO films: 7% off on 15 values (mark 10%); the changes are 37% off; 6 of 6 go the right way. This met our marks.", "The steepest slope of a uniform reversal's energy against its polarisation, in stress-free cells, against alloy films' coercive fields: 4.0 times as large on 9 values (mark 50%). This missed our marks. In clamped AlScN it's 6 times. Films switch by nuclei and moving walls.", "That slope's relative changes, against those of coercive fields: the changes are 39% off; 12 of 14 go the right way. This met our marks.", "Barriers have no measured values. Other dopants weren't checked, nor the effects of vacancies.", "VASP's r²SCAN+rVV10 differs by 1% on 6 barriers (of 228 meV per formula unit on average).", "In undoped crystals, on 24 barriers (of 409 meV per formula unit on average), the differences from the RPA are 3% for r²SCAN+rVV10, 4% for r²SCAN, 8% for PBEsol, 4% for LDA and 2% for HSE06.", "The free path is searched twice, the second time harder, and the lower sound one is kept. ", "Our DFT code warns that the Berry phases' mesh is coarse, but 2×2×4 k-points changed 7 polarisations by 0.2% at most.", "Another quasi-random arrangement of the dopants changed 12 uniform barriers by 4% on average, and 19 meV per formula unit at most."], "starting_state": {"r²SCAN+rVV10": {"a_A": 3.203, "c_A": 5.234, "c_over_a": 1.634, "mean_u": 0.3771, "least_and_most_buckling_of_a_column_A": [0.51, 0.68], "volume_per_cation_site_A3": 23.25, "by_element": {"Ga": {"coordination": 4.0, "bond_A": 1.943, "bader_charge_e": 1.66}, "Sc": {"coordination": 4.0, "bond_A": 2.06, "bader_charge_e": 1.89}, "N": {"coordination": 3.9, "bond_A": 1.957, "bader_charge_e": -1.7}}, "mean_stress_in_the_plane_GPa": -3.9}, "gap_eV": {"r²SCAN+rVV10": 2.84, "HSE06": 3.7}}, "uniform_reversal": {"by the layered hexagonal structure": {"motion": "Each buckled layer flattens, and buckles the other way.", "barrier_meV_per_formula_unit": {"r²SCAN+rVV10": 506.9, "r²SCAN": 498.9, "PBEsol": 480.8, "LDA": 504.1, "HSE06": 507.4}, "polarisation_uC_per_cm2": {"r²SCAN+rVV10": 130.6, "r²SCAN": 130.0, "PBEsol": 130.5, "LDA": 133.1}, "steepest_slope_as_a_field_there_and_back_MV_per_cm": {"r²SCAN+rVV10": [39.8, 40.2], "r²SCAN": [39.1, 39.3], "PBEsol": [37.6, 37.9], "LDA": [39.7, 40.0]}, "reversed_state's_energy_meV_per_formula_unit": {"r²SCAN+rVV10": 0.5, "r²SCAN": 0.5, "PBEsol": 0.4, "LDA": 0.4}, "r²SCAN+rVV10": {"anions'_mean_travel_against_the_cations_A": 1.287, "effective_charge_of_an_anion_over_that_travel_e": -2.95, "images": {"charge_switched_uC_per_cm2": [0.0, 1.2, 4.5, 18.8, 45.0, 83.6, 131.0, 177.2, 214.4, 241.1, 255.7, 259.9, 261.2], "energy_meV_per_formula_unit": [0.0, 1.9, 11.5, 59.5, 193.9, 399.3, 507.3, 404.1, 206.3, 64.4, 14.6, 2.8, 0.5], "largest_force_left_eV_per_A": 0.05}}, "top": {"r²SCAN+rVV10": {"a_A": 3.203, "c_A": 5.069, "c_over_a": 1.583, "mean_u": 0.5001, "least_and_most_buckling_of_a_column_A": [0.0, 0.0], "volume_per_cation_site_A3": 22.51, "by_element": {"Ga": {"coordination": 3.0, "bond_A": 1.832, "bader_charge_e": 1.69}, "Sc": {"coordination": 3.9, "bond_A": 2.023, "bader_charge_e": 1.89}, "N": {"coordination": 3.0, "bond_A": 1.853, "bader_charge_e": -1.72}}, "mean_stress_in_the_plane_GPa": -25.0}, "gap_eV": {"r²SCAN+rVV10": 2.59, "HSE06": 3.39}}}}, "lowest_free_path_found": {"search": "PET-MAD relaxed 10 paths, towards 1 reversed state. The one that was kept, by its r²SCAN+rVV10 top, began as the route by the layered hexagonal structure, taken by single columns. It has 21 high summits in PET-MAD, of which r²SCAN+rVV10 refined 1.", "barrier_meV_per_formula_unit": {"r²SCAN+rVV10": 109.9, "r²SCAN": 103.6, "PBEsol": 102.3, "LDA": 109.5, "HSE06": 101.0}, "r²SCAN+rVV10": {"barrier_eV_per_cell": 5.28, "barrier_over_the_lowest_uniform_one": 0.22, "columns_at_the_top": {"under a fifth of the way": 14, "on their way": 1, "over four fifths of the way": 9}}, "top": {"r²SCAN+rVV10": {"a_A": 3.203, "c_A": 5.336, "c_over_a": 1.666, "mean_u": 0.4749, "least_and_most_buckling_of_a_column_A": [-0.74, 0.72], "volume_per_cation_site_A3": 23.7, "by_element": {"Ga": {"coordination": 3.9, "bond_A": 1.934, "bader_charge_e": 1.66}, "Sc": {"coordination": 4.0, "bond_A": 2.055, "bader_charge_e": 1.89}, "N": {"coordination": 3.9, "bond_A": 1.949, "bader_charge_e": -1.7}}, "mean_stress_in_the_plane_GPa": -5.5}, "gap_eV": {"r²SCAN+rVV10": 2.52, "HSE06": 3.37}}}, "changes": {"from": "GaN with Sc on 16.7% of the cation sites, as a (0001) film at 0% biaxial strain", "the barrier to uniform reversal by the layered hexagonal structure, in meV per formula unit": {"r²SCAN+rVV10": 57.9, "r²SCAN": 53.0, "PBEsol": 55.9, "LDA": 60.5, "HSE06": 54.0, "methods_agree_on_the_sign": "yes"}, "the barrier on the lowest free path found, in meV per formula unit": {"r²SCAN+rVV10": 5.3, "r²SCAN": 4.7, "PBEsol": 4.8, "LDA": 5.4, "HSE06": 4.3, "methods_agree_on_the_sign": "yes"}, "the polarisation that reverses by the layered hexagonal structure, in μC/cm²": {"r²SCAN+rVV10": 4.4, "r²SCAN": 4.3, "PBEsol": 4.4, "LDA": 4.6, "methods_agree_on_the_sign": "yes"}}, "r²SCAN+rVV10_structure_at_the_top_by_the_layered_hexagonal_structure": {"cell_A": [[9.608, 0.0, 0.0], [0.0, 11.094, 0.0], [0.0, 0.0, 10.139]], "fractional_positions": {"Ga": "0.0040 0.0012 0.9662; 0.1663 0.2492 0.9619; 0.0007 0.1642 0.2147; 0.1664 0.4110 0.2400; 0.9916 0.9999 0.4707; 0.1582 0.2463 0.4768; 0.9939 0.1696 0.7228; 0.1605 0.4127 0.7001; 0.0066 0.4993 0.9786; 0.1657 0.7539 0.9619; 0.0076 0.6727 0.2157; 0.1654 0.9219 0.2280; 0.9935 0.5020 0.4606; 0.1617 0.7500 0.4749; 0.9971 0.6652 0.7225; 0.1607 0.9206 0.7097; 0.3292 0.0012 0.9686; 0.4950 0.2515 0.9528; 0.3297 0.1699 0.2286; 0.4969 0.4032 0.2254; 0.5070 0.2471 0.4883; 0.3288 0.1620 0.7123; 0.3307 0.4945 0.9673; 0.4984 0.7487 0.9734; 0.4974 0.9257 0.2211; 0.5044 0.7509 0.4655; 0.5036 0.9196 0.7161; 0.8359 0.2558 0.9784; 0.6641 0.1632 0.2024; 0.6730 0.0003 0.4690; 0.8307 0.2484 0.4575; 0.6726 0.1650 0.7346; 0.8374 0.4198 0.7219; 0.6656 0.5005 0.9773; 0.8382 0.7449 0.9783; 0.8370 0.9193 0.2050; 0.6714 0.5000 0.4642; 0.8351 0.7512 0.4568; 0.6755 0.6724 0.7201; 0.8363 0.9153 0.7304", "Sc": "0.3337 0.0009 0.4707; 0.5072 0.4155 0.7194; 0.3298 0.6623 0.2139; 0.3344 0.4953 0.4737; 0.3330 0.6693 0.7240; 0.6656 0.9985 0.9670; 0.8352 0.4162 0.2158; 0.6652 0.6697 0.2187", "N": "0.0012 0.0020 0.2130; 0.1628 0.2480 0.2161; 0.9947 0.1640 0.4745; 0.1498 0.4103 0.4709; 0.9967 0.0045 0.7240; 0.1640 0.2473 0.7228; 0.9976 0.1681 0.9632; 0.1684 0.4137 0.9695; 0.0148 0.5087 0.2174; 0.1645 0.7609 0.2066; 0.9988 0.6653 0.4738; 0.1525 0.9138 0.4718; 0.0012 0.4997 0.7219; 0.1559 0.7570 0.7304; 0.0030 0.6641 0.9645; 0.1679 0.9193 0.9661; 0.3310 0.0048 0.2420; 0.4987 0.2418 0.2149; 0.3328 0.1812 0.4732; 0.5178 0.4114 0.4967; 0.3320 0.9962 0.6974; 0.4996 0.2351 0.7260; 0.3317 0.1653 0.9676; 0.4980 0.4189 0.9477; 0.3359 0.4841 0.2492; 0.4934 0.7638 0.2176; 0.3328 0.6768 0.4703; 0.5140 0.9145 0.4761; 0.3245 0.4946 0.6921; 0.5131 0.7544 0.7214; 0.3316 0.6611 0.9680; 0.4860 0.9122 0.9614; 0.6669 0.9980 0.1958; 0.8320 0.2383 0.2216; 0.6681 0.1629 0.4693; 0.8325 0.4152 0.4473; 0.6714 0.9996 0.7403; 0.8307 0.2560 0.7145; 0.6673 0.1793 0.9679; 0.8370 0.4210 0.9905; 0.6504 0.4926 0.2039; 0.8453 0.7556 0.2270; 0.6684 0.6643 0.4501; 0.8315 0.9156 0.4632; 0.6822 0.5105 0.7375; 0.8374 0.7532 0.7082; 0.6675 0.6691 0.9887; 0.8453 0.9092 0.9723"}}, "run_times": ["one route's r²SCAN+rVV10 relaxations and elastic bands in our DFT code, with starts and steps from PET-MAD (96 atoms): 608 s on 8 vCPUs (AMD EPYC).", "a search for paths with PET-MAD, and its r²SCAN+rVV10 saddles in our DFT code, 2 runs (96 atoms): 3,454 to 6,592 s each on 16 vCPUs (Intel Xeon).", "r²SCAN+rVV10 single points in our DFT code, with a search for lower electronic states and Bader charges (96 atoms): 891 s on 8 vCPUs (Intel Xeon).", "the phases, bands and saddle relaxed again in r²SCAN, in our DFT code, with steps from PET-MAD (96 atoms): 678 s on 8 vCPUs (AMD EPYC).", "r²SCAN single points in our DFT code, with a search for lower electronic states (96 atoms): 308 s on 8 vCPUs (AMD EPYC).", "the phases, bands and saddle relaxed again in PBEsol, in our DFT code, with steps from PET-MAD (96 atoms): 355 s on 8 vCPUs (AMD EPYC).", "PBEsol single points in our DFT code, with a search for lower electronic states (96 atoms): 146 s on 8 vCPUs (Intel Xeon).", "the phases, bands and saddle relaxed again in LDA, in our DFT code, with steps from PET-MAD (96 atoms): 770 s on 8 vCPUs (Intel Xeon).", "LDA single points in our DFT code, with a search for lower electronic states (96 atoms): 120 s on 8 vCPUs (Intel Xeon).", "HSE06 single points in our DFT code, with a search for lower electronic states (96 atoms): 1,253 s on 16 vCPUs (Intel Xeon).", "r²SCAN+rVV10 single points in our DFT code, with a search for lower electronic states and Berry phases (96 atoms): 380 s on 16 vCPUs (AMD EPYC).", "r²SCAN single points in our DFT code, with a search for lower electronic states and Berry phases (96 atoms): 1,015 s on 8 vCPUs (Intel Xeon).", "PBEsol single points in our DFT code, with a search for lower electronic states and Berry phases (96 atoms): 280 s on 8 vCPUs (Intel Xeon).", "LDA single points in our DFT code, with a search for lower electronic states and Berry phases (96 atoms): 198 s on 8 vCPUs (Intel Xeon)."]}